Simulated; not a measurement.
{"formula": "WCr3", "space_group": "P4/mmm", "property": "electric field gradients and quadrupole couplings", "method": {"name": "r²SCAN", "program": "dft", "known_error": "In our tests on 74 crystals, none a known magnet or with a U, 83 quadrupole couplings lay typically 10% from the measured ones, but small ones can be far off, and in four salts with nearly degenerate d orbitals Fe's Mössbauer splittings were mostly 1.6 to 3 times too large."}, "notes": ["The gradients are for atoms at rest. Vzz is the tensor's principal value of largest size. A coupling is the size of eQVzz/h, for the isotope's tabulated quadrupole moment Q (Stone, IAEA, INDC(NDS)-0833, 2021). A site's number counts its element's sites in the structure's order.", "Spin–orbit coupling is left out, which can move the gradients at and beside W. In our tests it moved some heavy elements' by next to nothing, and Bi's in Bi₂Se₃ by over half.", "We haven't compared a gradient at W with measurement, so the known error doesn't cover it.", "The gradients are those of the magnetic state, whose order, uneven filling of the orbitals or slight distortion can give a site a gradient or an asymmetry that the structure's symmetry forbids. Where it makes a site's atoms differ, the largest is given. An NQR line leaves out the hyperfine field of that order, which would split it.", "The remaining notes are on the crystal's structure and ground state.", "r²SCAN puts the magnetic metals Cr, Fe and Co too low in energy beside many of their compounds, so one that has been made can seem unstable, most of all where that element is among its competing phases.", "r²SCAN can give a metal moments that are too large, or that the real one lacks, and can choose the wrong order."], "caution": "Some of these results are doubtful; see the notes after them.", "values": {"sites": {"W": {"Vzz_1e21_V_per_m2": -9.09, "asymmetry": 0.0}, "Cr1": {"Vzz_1e21_V_per_m2": 2.19, "asymmetry": 0.0, "Vzz_axis": "along c", "isotope": "53Cr", "quadrupole_coupling_size_MHz": 7.93, "highest_NQR_line_MHz": 3.96}, "Cr2": {"Vzz_1e21_V_per_m2": 1.72, "asymmetry": 0.92, "Vzz_axis": "at right angles to c", "isotope": "53Cr", "quadrupole_coupling_size_MHz": 6.23, "highest_NQR_line_MHz": 3.53}}}, "structure": {"cell": {"a": 4.226, "c": 2.989}, "sites": [["W", "1a", 0, 0, 0], ["Cr", "1c", 0.5, 0.5, 0], ["Cr", "2e", 0, 0.5, 0.5]], "relaxed_in": "r²SCAN", "starting_structure": "a calculated one from the Alexandria database"}, "ground_state": {"method": "r²SCAN", "program": "dft", "energy_above_hull_meV_per_atom": 136, "magnetic_order": "ferrimagnetic"}, "notes_on_the_results": {"notes": ["By Löwdin's projections, Cr1's d orbitals hold 5.00 electrons, and dxy + dx²−y² − (dxz + dyz)/2 − dz² is +0.04, with z along the axis of Vzz; Cr2's d orbitals hold 5.16 electrons, and dxy + dx²−y² − (dxz + dyz)/2 − dz² is +0.07, with z along the axis of Vzz. These counts move charge from anions to cations, so they compare only between sites with like neighbours, and to about 0.03 electron. A positive imbalance makes Vzz more positive, but uneven p orbitals, which aren't counted, often outweigh it.", "At W, a coarser mesh of k-points may change the gradient by up to a quarter, or by 0.04 × 10²¹ V/m² where it is small.", "Where the asymmetry is near 1, Vzz's sign and axis say little."]}, "run_times": {"this_property": ["r²SCAN single point with electric field gradients, 2 runs (4 atoms, spin-polarised): 59 s (7,200 k-points) and 77 s (18,772 k-points) on 16 vCPUs (Intel Xeon).", "r²SCAN single point (4 atoms, 3,872 k-points, spin-polarised): 3.5 min on 4 vCPUs (Intel Xeon).", "Together these used 50 vCPU-minutes."]}}